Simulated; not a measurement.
{"formula": "SrCaF5", "space_group": "P4/mmm", "property": "band gap", "method": {"name": "HSE06, without phonons or spin–orbit coupling", "program": "dft", "known_error": "We have no test on such magnets, and in our tests on 44 magnetic insulators of 3d metals HSE06 missed the measured gap by 0.7 eV on average."}, "notes": ["The least direct gap is taken within one spin.", "The remaining notes are on the crystal's structure and ground state.", "r²SCAN can give a metal moments that are too large, or that the real one lacks, and can choose the wrong order."], "caution": "The crystal's structure or ground state is in some doubt; see the notes after the results.", "structure": {"cell": {"a": 3.925, "c": 5.961}, "sites": [["Sr", "1a", 0, 0, 0], ["Ca", "1d", 0.5, 0.5, 0.5], ["F", "1c", 0.5, 0.5, 0], ["F", "4i", 0, 0.5, 0.2773]], "relaxed_in": "r²SCAN", "starting_structure": "a calculated one from the Alexandria database"}, "values": {"band_gap_eV": 0.88, "gap_type": "indirect", "valence_top_at": "M", "conduction_bottom_at": "Z", "least_direct_gap_eV": 1.02, "least_direct_gap_at": "Z", "sizes_of_the_largest_moments_within_atomic_spheres_μB": {"F": 0.75}}, "ground_state": {"method": "r²SCAN", "program": "dft", "energy_above_hull_meV_per_atom": 88, "band_gap_eV": 0.0, "magnetic_order": "ferromagnetic", "kind_of_order_is_decided_in_this_method": false}, "notes_on_the_results": {"notes": ["Both edges belong to the minority spin.", "The structure was relaxed as a metal's, since r²SCAN leaves it no gap.", "The remaining notes are on the crystal's structure and ground state.", "The magnetic order is undecided, since the lowest states are too close to rank with confidence.", "The crystal's carriers and moments are those of holes in its anions' p bands. A functional without exact exchange spreads such holes too far, and so can a hybrid on the same symmetric structure. A real crystal would probably trap them, on single anions or in bonds between two, and not be a magnetic metal."]}, "run_times": {"this_property": ["HSE06 single point with band energies, 2 runs (7 atoms, 245 k-points, spin-polarised): 20 s (bands at 9 k-points) and 30 s (bands at 5 k-points) on 16 vCPUs (AMD EPYC)."]}}